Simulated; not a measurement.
{"formula": "Mg4Ag2Ga5", "space_group": "P2/m", "property": "orbital make-up of the electronic states", "method": {"name": "r²SCAN, with Löwdin's projections of the states", "program": "our DFT code", "known_error": "In our tests on 61 crystals, our DFT code and VASP agreed within 0.05 eV on a centre and 1 point on a share nine times in ten, but another choice of orbitals often changes a share by 10 to 60% of itself, and typically moves a centre by 0.1 eV, or by 0.3 for an early metal's d and 0.7 for a metal's p."}, "notes": ["Our DFT code projects the states on free atoms' orbitals, made orthogonal by Löwdin's method, and our own script averages over energy, so counts and shares are approximate.", "A shell's centre is the mean energy of the middle 80% of its filled states, over all its element's atoms, and its marks are the means around their 10% and 90% points. Its count includes its share of the bonds, so a formally empty shell has one too.", "Energies are from the Fermi level, and states are counted down to −12 eV, or −17 for Ga 4s and Ga 4p. A shell may have gaps between its marks, so its centre is a mean and needn't be a level. Weight in a distant band can pull a mark far out, and the centre too.", "Densities of states are of both spins, and are converged to about 5%, except beside narrow peaks and in dips. Those at the Fermi level are averaged over about 0.1 eV, so beside a steep edge they take in its tail.", "The rest of the states lies in shells that aren't named, such as most elements' outer s, or in no orbital, as between the atoms. Most metals' empty p shells aren't projected on, so their neighbours' counts and shares take in part of that weight."], "values": {"filled_shells": {"Ag 4d": {"electrons_per_atom": 9.8, "centre_eV": -5.65, "lower_mark_eV": -6.4, "upper_mark_eV": -4.6}, "Ga 4s": {"electrons_per_atom": 1.4, "centre_eV": -6.06, "lower_mark_eV": -9.5, "upper_mark_eV": -1.5}, "Ga 4p": {"electrons_per_atom": 2.6, "centre_eV": -3.35, "lower_mark_eV": -7.7, "upper_mark_eV": -0.6}}, "states_at_the_fermi_level_per_eV_per_atom": 0.32, "mean_states_per_eV_per_atom_in_ranges_from_the_fermi_level": {"−1.5 to 0 eV": 0.32, "−0.3 to 0 eV": 0.34, "0 to 0.3 eV": 0.32, "0 to 1.5 eV": 0.32}, "shares_at_the_fermi_level_percent": {"Ga 4p": 56, "Ga 4s": 15, "Ag 4d": 2, "the rest": 27}, "states_at_the_fermi_level_per_eV_per_atom_of_its_element": {"Ag 4d": 0.037, "Ga 4s": 0.1, "Ga 4p": 0.39}}, "structure": {"cell": {"a": 7.041, "b": 3.061, "c": 9.317, "beta": 94.35}, "sites": [["Mg", "2m", 0.2203, 0, 0.5557], ["Mg", "2m", 0.328, 0, 0.1071], ["Ag", "2n", 0.4354, 0.5, 0.357], ["Ga", "1b", 0, 0.5, 0], ["Ga", "2n", 0.0572, 0.5, 0.2942], ["Ga", "2n", 0.3071, 0.5, 0.8393]], "relaxed_in": "r²SCAN", "starting_structure": "a calculated one from the Alexandria database"}, "ground_state": {"method": "r²SCAN", "program": "our DFT code", "energy_above_hull_meV_per_atom": 47, "magnetic_order": "none"}, "notes_on_the_results": {"notes": ["Within 1.5 eV of the Fermi level the density of states, per eV and atom and averaged over about 0.1 eV, is highest (0.36) at +1.20 eV. Within 1.5 eV of the Fermi level it is lowest (0.27) at +0.80 eV."]}, "run_times": {"this_property": ["Our DFT code, r²SCAN single point with density of states (11 atoms, 240 k-points, 1,470-point k-mesh for the density of states): 36 s on 16 vCPUs (AMD EPYC)."]}}